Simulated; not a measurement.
{"formula": "K2GaNpCl6", "space_group": "R3", "property": "orbital make-up of the electronic states", "method": {"name": "r²SCAN+U (U = 1 eV on Np), with Löwdin's projections of the states", "program": "dft", "known_error": "We haven't tested it with a U on an f shell, and without a U another choice of orbitals often changes a share by 10 to 60% of itself, and typically moves a centre by 0.1 eV, or by 0.3 for an early metal's d and 0.7 for a metal's p."}, "notes": ["The DFT code projects the states on free atoms' orbitals, made orthogonal by Löwdin's method, and our own script averages over energy, so counts and shares are approximate.", "A shell's centre is the mean energy of the middle 80% of its filled states, over all its element's atoms, and its marks are the means around their 10% and 90% points. Its count includes its share of the bonds, so a formally empty shell has one too.", "Energies are from the valence-band top, and states are counted down to −12 eV, or −17 for K 3p, Ga 4s, Ga 4p, Np 6d and Cl 3p. A shell may have gaps between its marks, so its centre is a mean and needn't be a level. Weight in a distant band can pull a mark far out, and the centre too.", "The U lowers the filled states of the shell that it acts on and raises the empty ones, so these figures depend on its size.", "In reality the 5f states of Np are much changed by spin–orbit coupling and by correlation, which are left out, so their figures are only a rough guide.", "The shares of the highest filled and the lowest empty state are means over any states that are degenerate with them. Those within 0.3 eV can differ, since a flatter band nearby can outweigh that state.", "The rest of the states lies in shells that aren't named, such as most elements' outer s, or in no orbital, as between the atoms. Most metals' empty p shells aren't projected on, so their neighbours' counts and shares take in part of that weight.", "The d shell of Np is wide enough to take in part of the neighbours' states, so its weight in the filled states can be too high.", "The remaining notes are on the crystal's structure and ground state.", "The ground state's moments on neptunium are the spins alone, without the orbital moments that spin–orbit coupling brings. The real moments on neptunium, and their order, may be quite different, or they may vanish.", "r²SCAN+U can choose the wrong magnetic order, or give one to a crystal that really has none."], "caution": "The crystal's structure or ground state is in some doubt; see the notes after the results.", "values": {"filled_shells": {"K 3p": {"electrons_per_atom": 6.0, "centre_eV": -13.39, "lower_mark_eV": -13.4, "upper_mark_eV": -13.3}, "Ga 4s": {"electrons_per_atom": 1.9, "centre_eV": -3.47, "lower_mark_eV": -5.4, "upper_mark_eV": -1.2}, "Ga 4p": {"electrons_per_atom": 0.8, "centre_eV": null, "lower_mark_eV": null, "upper_mark_eV": -3.0}, "Np 6d": {"electrons_per_atom": 1.7, "centre_eV": null, "lower_mark_eV": null, "upper_mark_eV": -3.1}, "Np 5f": {"electrons_per_atom": 4.2, "centre_eV": -0.36, "lower_mark_eV": -2.1, "upper_mark_eV": -0.1}, "Cl 3p": {"electrons_per_atom": 5.5, "centre_eV": -3.19, "lower_mark_eV": -4.1, "upper_mark_eV": -2.5}}, "shares_within_0.3_eV_of_the_valence_band_top_percent": {"Np 5f": 89, "Cl 3p": 9, "Ga 4s": 1, "the rest": 1}, "shares_within_0.3_eV_of_the_conduction_band_bottom_percent": {"Np 5f": 94, "Cl 3p": 2, "Ga 4p": 2, "the rest": 2}, "shares_of_the_highest_filled_state_percent": {"Np 5f": 75, "Cl 3p": 17, "Ga 4s": 7, "the rest": 1}, "shares_of_the_lowest_empty_state_percent": {"Np 5f": 96, "Ga 4p": 2, "Cl 3p": 1, "the rest": 1}, "other_spins_edge_below_the_valence_band_top_eV": 1.1, "other_spins_edge_above_the_conduction_band_bottom_eV": 0.72, "top_and_bottom_have_opposite_spins": false}, "structure": {"cell": {"a": 7.636, "c": 19.636}, "sites": [["K", "3a", 0, 0, 0], ["K", "3a", 0, 0, 0.4925], ["Ga", "3a", 0, 0, 0.2121], ["Np", "3a", 0, 0, 0.7045], ["Cl", "9b", 0.0027, 0.3935, 0.4446], ["Cl", "9b", 0.0695, 0.6986, 0.2816]], "relaxed_in": "r²SCAN+U (U = 1 eV on Np)", "starting_structure": "a calculated one from the Alexandria database"}, "ground_state": {"method": "r²SCAN+U", "program": "dft", "energy_above_hull_meV_per_atom": 104, "magnetic_order": "ferromagnetic", "kind_of_order_is_decided_in_this_method": false}, "notes_on_the_results": {"notes": ["Part of Ga 4p lies far down, among the s bands, which pull its lower mark down to −15.3 eV, and can pull its centre too, which comes out at −5.54 eV, so neither is given as a value.", "Part of Np 6d lies far down, among the s bands, which pull its lower mark down to −15.4 eV, and can pull its centre too, which comes out at −5.70 eV, so neither is given as a value.", "The highest energy at which K 3p holds most of the states is −13.31 eV, and the next band begins 7.70 eV above that.", "The remaining notes are on the crystal's structure and ground state.", "The magnetic order is undecided, since the lowest states are too close to rank with confidence. The spins lie 7.6 Å or more apart and hardly couple, so they would be paramagnetic at all but the lowest temperatures.", "The gap depends on the order: in r²SCAN+U and on the same k-points, another state, with opposed spins and no net moment, has a gap that is 0.07 eV wider.", "The electrons with a U may settle in several states, and this is the lowest that a search found in this cell."]}, "run_times": {"this_property": ["r²SCAN+U single point with density of states (10 atoms, 4×4×4 k-mesh, 9×9×9 k-mesh for the density of states, spin-polarised): 82 s on 16 vCPUs (Intel Xeon)."]}}